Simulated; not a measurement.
{"formula": "ZrSiO4", "space_group": "I4_1/amd", "property": "an insulator's onset of absorption, refractive index and limiting solar efficiency", "method": {"name": "an absorption spectrum, starting from the crystal as relaxed in r²SCAN", "program": "dft", "settings": {"gap": "own", "wavelength": 589, "thickness": 500}, "run_in": "r²SCAN", "by_quantity": ["optical gap: r²SCAN with independent particles and r²SCAN's gap, where absorption reaches 1 per μm; by direct transitions alone, 0.27 eV above the indirect gap", "birefringence: r²SCAN with independent particles and r²SCAN's gap, at 589 nm; in size", "birefringence: r²SCAN with independent particles and r²SCAN's gap, at long wavelengths; in size", "electronic permittivity: r²SCAN with independent particles and r²SCAN's gap; a mean over directions", "refractive index: r²SCAN with independent particles and r²SCAN's gap, at 589 nm; a mean over directions", "refractive index: r²SCAN with independent particles and r²SCAN's gap, at long wavelengths; a mean over directions"], "in_general": "Direct transitions are summed as independent particles, usually on r²SCAN's bands, and all are moved by one shift, to the chosen method's least direct gap. Excitons, local fields, phonons and spin–orbit coupling are left out. Abbe numbers are typically a quarter too high, and absorption near the edge is often only half the measured. The DFT code gives the shifted dielectric function and the gap's transitions, from few k-points, since it interpolates by k·p theory. Our own scripts work out the absorption, indices, Kane energy and a film's limiting efficiency under NREL's ASTM G173 spectrum."}, "values": {"photon_energy_at_which_absorption_reaches_1_per_μm_in_eV": "5.5 (by direct transitions alone, 0.27 eV above the indirect gap)", "height_of_the_onset_of_absorption_above_the_band_gap_in_eV": 0.27, "Kane_energy_of_the_transition_across_the_least_direct_gap_in_eV": 0.03, "spread_of_the_onset_of_absorption_between_polarisations_in_eV": 0.01, "absorption_coefficient_at_589_nm_in_per_μm": 0, "limiting_solar_efficiency_of_a_film_500_nm_thick_in_%": 0, "refractive_index_at_589_nm": 2.01, "refractive_index_at_589_nm_if_that_lies_below_the_direct_gap": 2.01, "long-wave_refractive_index_by_independent_particles": 1.97, "electronic_permittivity_by_independent_particles": 3.88, "birefringence_at_589_nm": 0.065, "birefringence_at_589_nm_if_that_lies_below_the_direct_gap": 0.065, "long-wave_birefringence_by_independent_particles": 0.063, "Abbe_number": 36.2}, "structure": {"origin_choice": 2, "cell": {"a": 6.624, "c": 5.988}, "sites": [["Zr", "4a", 0, 0.75, 0.125], ["Si", "4b", 0, 0.25, 0.375], ["O", "16h", 0, 0.066, 0.1959]], "relaxed_in": "r²SCAN", "starting_structure": "a measured one from the Crystallography Open Database"}, "notes_on_the_results": {"notes": ["Optical spectrum by independent particles, in the DFT code with r²SCAN, without excitons, local fields, phonons or spin–orbit coupling. The least direct gap is the same as in r²SCAN, 5.46 eV. The band gap in r²SCAN is 5.24 eV, and without phonons nothing is absorbed between the two.", "The transition across r²SCAN's least direct gap, at Γ, is weak: its Kane energy 2|p|²/m is 0.03 eV, as a mean over polarisations (0.00 across c and 0.09 along c). The first one at that point whose mean Kane energy is 1 eV or more lies 0.93 eV higher.", "Averaged over polarisations, absorption reaches 1 per μm (10⁴ cm⁻¹) at 5.50 eV, which is 0.27 eV above the band gap of 5.24 eV, and 10 per μm at 5.66 eV. At 589 nm (2.10 eV) there is none.", "The polarisations' onsets lie close together: their spread, from where one reaches 1 per μm to where all do, is 0.01 eV.", "Up to 12 eV, the mean ε₂ has peaks of 3.4 at 6.0 eV, 6.4 at 8.1 eV, 4.8 at 9.0 eV and 3.7 at 10.5 eV.", "With the ions held, the mean permittivity is 3.88 in the static limit, for a long-wave index of 1.97 and a birefringence of 0.063. At 589 nm the mean refractive index is 2.01 (1.99 across c and 2.05 along c), with a birefringence of 0.065. The mean index rises by 0.0279 from 656 to 486 nm, for an Abbe number of 36.2.", "So wide a gap takes little sunlight: a film 500 nm thick would have a limiting efficiency of 0.0%."]}, "run_times": {"this_calculation": ["r²SCAN single point with independent-particle optics, 2 runs (12 atoms, 5×5×5 k-mesh): 7 s (1 k-point for the optics, 31 empty bands) and 59 s (42 empty bands) on 4 vCPUs (Intel Xeon)."]}}